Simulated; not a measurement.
{"series": "Core levels after adsorption of chlorinating gases on aminated monoclinic HfO₂(001), with 3.8 bridging NH₂ and 3.8 bridging OH per nm²", "what_changes": "the gas", "about": "These values are gathered from the members' own records, and the series may have further members that aren't given here. A pair of members is compared in the methods that have both. The methods disagree on it if two put it in opposite orders, each by more than any stated margin, and it's otherwise too close to tell if one is within that margin. Signs are counted likewise. A percentage is null where the mean size is within the margin. Agreement between methods doesn't show that they're right.", "quantities": [{"quantity": "Cl 2p3/2 binding energy from the clean face's vacuum level, in eV", "methods_and_checks": ["Plane-wave PAW DFT in VASP 6.6.1, as the difference of total energies with and without a core hole, corrected on a surface for the hole's periodic images. Each functional takes the same structure, which r²SCAN+rVV10 in our DFT code relaxed, mostly from a learned potential's proposal. Each element's binding energies are tied to one measured line, so the functionals' agreement on their size shows little, and it's their changes between members that test them. The runs have a frozen core, and on our test molecules r²SCAN's 2p shifts of Al, Si, P and S were on average 6 to 7% larger than all-electron PySCF's, by up to 0.6 eV, and some metals' were off by as large a share or more. A small shift whose initial- and final-state parts nearly cancel can be off by a larger one. A member with unlike atoms of an element gives the sort that its note names. Unless the quantity names an element, that atom can be of another element from one member to the next, as the one that binds comes first. Outside metals each face has its own zero, its vacuum level, so a change of binding energy between faces includes that of their potentials, and spectra wouldn't show it as it stands. Members can differ in their site and coverage, and their own records have the known errors."], "members": [{"member": "Cl2", "note": "2p3/2 of Cl in Cl2, bonded to Cl, and to N and Hf of the surface; its own record has a doubt; its sort is unchecked against measurements. Its energy was slow to settle, probably as electrons drifted into a level that the hole pulls down, so every functional's value may include some or all of that transfer.", "r²SCAN": 204.32, "HSE06": 204.51, "PBEsol": 204.3}, {"member": "BCl3", "note": "2p3/2 of Cl in BCl3, bonded to B, and to Hf of the surface; its sort is unchecked against measurements", "r²SCAN": 203.62, "HSE06": 203.62, "PBEsol": 203.63}], "agreement": {"margin": 0.1, "all methods": {"on_each_member's_sign": {"agree": 2, "disagree": 0}, "on_each_pair's_order": {"agree": 1, "disagree": 0}}, "HSE06 against r²SCAN": {"on_each_member's_sign": {"agree": 2, "disagree": 0}, "on_each_pair's_order": {"agree": 1, "disagree": 0}, "mean_difference": 0.095, "mean_absolute_difference_as_percent_of_the_mean_size": 0.0, "mean_absolute_difference_in_changes_between_members_as_percent_of_their_mean_size": 27.1}, "PBEsol against r²SCAN": {"on_each_member's_sign": {"agree": 2, "disagree": 0}, "on_each_pair's_order": {"agree": 1, "disagree": 0}, "mean_difference": -0.005, "mean_absolute_difference_as_percent_of_the_mean_size": 0.0, "mean_absolute_difference_in_changes_between_members_as_percent_of_their_mean_size": 4.3}}}, {"quantity": "shift of the named atom's line from the free molecule's, in eV", "methods_and_checks": ["Plane-wave PAW DFT in VASP 6.6.1, as the difference of total energies with and without a core hole, corrected on a surface for the hole's periodic images. Each functional takes the same structure, which r²SCAN+rVV10 in our DFT code relaxed, mostly from a learned potential's proposal. Each element's binding energies are tied to one measured line, so the functionals' agreement on their size shows little, and it's their changes between members that test them. The runs have a frozen core, and on our test molecules r²SCAN's 2p shifts of Al, Si, P and S were on average 6 to 7% larger than all-electron PySCF's, by up to 0.6 eV, and some metals' were off by as large a share or more. A small shift whose initial- and final-state parts nearly cancel can be off by a larger one. A member with unlike atoms of an element gives the sort that its note names. Unless the quantity names an element, that atom can be of another element from one member to the next, as the one that binds comes first. Outside metals each face has its own zero, its vacuum level, so a change of binding energy between faces includes that of their potentials, and spectra wouldn't show it as it stands. Members can differ in their site and coverage, and their own records have the known errors."], "members": [{"member": "Cl2", "note": "2p3/2 of Cl in Cl2, bonded to Cl, and to N and Hf of the surface; counted from free Cl2's Cl bonded to Cl; its own record has a doubt; its sort is unchecked against measurements. Its energy was slow to settle, probably as electrons drifted into a level that the hole pulls down, so every functional's value may include some or all of that transfer.", "r²SCAN": -3.6, "HSE06": -3.39, "PBEsol": -3.61}, {"member": "BCl3", "note": "1s of B in BCl3, bonded to 3 Cl, and to O of the surface; counted from free BCl3's B bonded to 3 Cl; its sort is unchecked against measurements", "r²SCAN": -2.69, "HSE06": -2.74, "PBEsol": -2.68}], "agreement": {"margin": 0.1, "all methods": {"on_each_member's_sign": {"agree": 2, "disagree": 0}, "on_each_pair's_order": {"agree": 1, "disagree": 0}}, "HSE06 against r²SCAN": {"on_each_member's_sign": {"agree": 2, "disagree": 0}, "on_each_pair's_order": {"agree": 1, "disagree": 0}, "mean_difference": 0.08, "mean_absolute_difference_as_percent_of_the_mean_size": 4.1, "mean_absolute_difference_in_changes_between_members_as_percent_of_their_mean_size": 28.6}, "PBEsol against r²SCAN": {"on_each_member's_sign": {"agree": 2, "disagree": 0}, "on_each_pair's_order": {"agree": 1, "disagree": 0}, "mean_difference": 0.0, "mean_absolute_difference_as_percent_of_the_mean_size": 0.3, "mean_absolute_difference_in_changes_between_members_as_percent_of_their_mean_size": 2.2}}}, {"quantity": "shift from the substrate's own line, of a surface atom that the species has changed, in eV", "methods_and_checks": ["Plane-wave PAW DFT in VASP 6.6.1, as the difference of total energies with and without a core hole, corrected on a surface for the hole's periodic images. Each functional takes the same structure, which r²SCAN+rVV10 in our DFT code relaxed, mostly from a learned potential's proposal. Each element's binding energies are tied to one measured line, so the functionals' agreement on their size shows little, and it's their changes between members that test them. The runs have a frozen core, and on our test molecules r²SCAN's 2p shifts of Al, Si, P and S were on average 6 to 7% larger than all-electron PySCF's, by up to 0.6 eV, and some metals' were off by as large a share or more. A small shift whose initial- and final-state parts nearly cancel can be off by a larger one. A member with unlike atoms of an element gives the sort that its note names. Unless the quantity names an element, that atom can be of another element from one member to the next, as the one that binds comes first. Outside metals each face has its own zero, its vacuum level, so a change of binding energy between faces includes that of their potentials, and spectra wouldn't show it as it stands. Members can differ in their site and coverage, and their own records have the known errors."], "members": [{"member": "Cl2", "note": "4f7/2 of surface Hf bonded to 5 O and N, and to Cl of the species; its sort is unchecked against measurements", "r²SCAN": -0.12, "HSE06": -0.13, "PBEsol": -0.12}, {"member": "BCl3", "note": "4f7/2 of surface Hf bonded to 5 O and N, and to Cl of the species; its sort is unchecked against measurements", "r²SCAN": 0.26, "HSE06": 0.29, "PBEsol": 0.23}], "agreement": {"margin": 0.1, "all methods": {"on_each_member's_sign": {"agree": 2, "disagree": 0}, "on_each_pair's_order": {"agree": 1, "disagree": 0}}, "HSE06 against r²SCAN": {"on_each_member's_sign": {"agree": 2, "disagree": 0}, "on_each_pair's_order": {"agree": 1, "disagree": 0}, "mean_difference": 0.01, "mean_absolute_difference_as_percent_of_the_mean_size": 10.5, "mean_absolute_difference_in_changes_between_members_as_percent_of_their_mean_size": 10.5}, "PBEsol against r²SCAN": {"on_each_member's_sign": {"agree": 2, "disagree": 0}, "on_each_pair's_order": {"agree": 1, "disagree": 0}, "mean_difference": -0.015, "mean_absolute_difference_as_percent_of_the_mean_size": 7.9, "mean_absolute_difference_in_changes_between_members_as_percent_of_their_mean_size": 7.9}}}]}